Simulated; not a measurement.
{"formula": "ZrAsO4", "space_group": "Cm", "property": "refractive index and optical absorption", "method": {"name": "r²SCAN by independent particles, moved to HSE06's gap, without excitons, local fields, phonons or spin–orbit coupling", "program": "dft", "known_error": "In our tests on 54 crystals with direct gaps over 1.2 eV, it missed the refractive index measured below the gap by 3% on average, while Abbe numbers were about a quarter too high, and absorption near the edge was often only half the measured."}, "notes": ["Coordinates of k are in the reciprocal axes of the conventional cell.", "The remaining notes are on the crystal's structure and ground state.", "The gap in r²SCAN is typically 20 to 30% too narrow, by our tests."], "structure": {"cell": {"a": 8.721, "b": 6.669, "c": 6.525, "beta": 109.68}, "sites": [["Zr", "2a", 0, 0, 0], ["Zr", "2a", 0.4659, 0, 0.1937], ["As", "2a", 0.5447, 0, 0.7677], ["As", "2a", 0.9133, 0, 0.4271], ["O", "2a", 0.0278, 0, 0.689], ["O", "2a", 0.238, 0, 0.1572], ["O", "2a", 0.7157, 0, 0.3925], ["O", "2a", 0.7508, 0, 0.8863], ["O", "4b", 0.4712, 0.3129, 0.2909], ["O", "4b", 0.4924, 0.1815, 0.9395]], "relaxed_in": "r²SCAN", "starting_structure": "a calculated one from the Open Quantum Materials Database"}, "values": {"refractive_index_at_long_wavelengths": 1.88, "electronic_permittivity": 3.52, "refractive_index_at_589_nm": 1.91, "refractive_index_at_589_nm_by_polarisation": {"along b": 1.85, "nearly perpendicular to the ab plane": 1.88, "at 3° from a": 2.01}, "birefringence_at_long_wavelengths": 0.145, "birefringence_at_589_nm": 0.159, "abbe_number": 35, "onset_of_direct_absorption_at_1_per_μm_eV": 5.57, "onset_above_band_gap_eV": 0.22, "onset_of_direct_absorption_at_10_per_μm_eV": 5.66, "direct_absorption_at_589_nm_per_μm": 0, "efficiency_of_an_ideal_solar_cell_0.5_μm_thick_by_direct_absorption_percent": 0.0}, "ground_state": {"method": "r²SCAN", "program": "dft", "energy_above_hull_meV_per_atom": 45, "magnetic_order": "none"}, "notes_on_the_results": {"notes": ["Every transition is moved up by 0.98 eV, which makes the least direct gap 5.57 eV, as in HSE06. The band gap in HSE06 is 5.35 eV, and without phonons nothing is absorbed between the two.", "The transition across r²SCAN's least direct gap, at a point near k = (0.68, 0, −0.18), is allowed: its Kane energy 2|p|²/m is 1.07 eV, as a mean over polarisations.", "Some polarisation reaches 1 per μm at 5.57 eV, and at 5.67 eV all of them do, a spread of 0.10 eV. The first polarisation lies at 30° from a and the last along b, 90° apart.", "Up to 13 eV, the mean ε₂, smoothed, has peaks of 1.9 at 5.8 eV, 4.5 at 7.3 eV, 4.4 at 8.1 eV and 3.7 at 11.3 eV.", "The onsets share the error of HSE06's gap. In our tests on crystals other than halides to which it gave 4 to 6 eV, HSE06 missed 14 measured band gaps by 0.4 eV on average, nearly always too narrow, and 28 edges of absorption by as much, either way."]}, "run_times": {"this_property": ["HSE06 single point with band energies (12 atoms, 45 k-points, bands at 9 k-points): 29 s on 16 vCPUs (AMD EPYC).", "r²SCAN single point with independent-particle optics, 2 runs (12 atoms, 100 k-points): 25 s (1 k-point for the optics, 34 empty bands) and 3.8 min (48 empty bands) on 4 vCPUs (AMD EPYC).", "Together these used 25 vCPU-minutes."]}}